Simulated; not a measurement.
{"formula": "La2CuRuO6", "space_group": "C2/m", "property": "band gap", "method": {"name": "HSE06, without phonons or spin–orbit coupling", "program": "dft", "known_error": "In our tests on 44 magnetic insulators of 3d metals, HSE06 missed the measured gap, mostly an edge of absorption, by 0.7 eV on average, and was usually too wide."}, "notes": ["The least direct gap is taken within one spin.", "HSE06's band edges were sought on its k-mesh, at points where the ground state's bands lie at or near their edges, and where its own levels pointed to a narrower gap. So a place that symmetry doesn't fix is usually taken from those bands, and is only rough.", "Coordinates of k are in the reciprocal axes of the conventional cell.", "The remaining notes are on the crystal's structure and ground state.", "r²SCAN binds monovalent Cu in oxides too weakly against divalent Cu and the metal, by about 0.1 eV for each Cu atom in our test against measurement. So it makes Cu₂O unstable against CuO and Cu, though the real one is stable.", "Without a U, r²SCAN can turn an insulating oxide or halide with moments into a metal.", "r²SCAN can give a metal moments that are too large, or that the real one lacks, and can choose the wrong order."], "caution": "Some of these results are doubtful; see the notes after them.", "structure": {"cell": {"a": 9.943, "b": 5.426, "c": 5.588, "beta": 123.96}, "sites": [["La", "4i", 0.2508, 0, 0.7401], ["Cu", "2a", 0, 0, 0], ["Ru", "2d", 0, 0.5, 0.5], ["O", "4i", 0.2659, 0, 0.1722], ["O", "8j", 0.0545, 0.2511, 0.3085]], "relaxed_in": "r²SCAN", "starting_structure": "a calculated one from the Alexandria database"}, "values": {"band_gap_eV": 1.28, "gap_type": "indirect", "valence_top_at": "near k = (0.8, 0, 0.2)", "conduction_bottom_at": "zone-boundary point k = (0.5, 0.5, −0.5)", "least_direct_gap_eV": 1.62, "least_direct_gap_at": "near k = (0.4, 0.4, −0.6)"}, "ground_state": {"method": "r²SCAN", "program": "dft", "energy_above_hull_meV_per_atom": 29, "band_gap_eV": 0.0, "magnetic_order": "ferromagnetic", "kind_of_order_is_decided_in_this_method": false}, "notes_on_the_results": {"notes": ["Both edges belong to the minority spin.", "HSE06 can hold up moments and open a false gap in a compound of a 4d or 5d metal that is really a metal, as many ruthenates and molybdates are.", "The structure was relaxed as a metal's, since r²SCAN leaves it no gap.", "The remaining notes are on the crystal's structure and ground state.", "The magnetic order is undecided, since the lowest states are too close to rank with confidence.", "The gap depends on the order: in r²SCAN and on the same k-points, another state, with opposed spins and no net moment, has a gap of 0.24 eV.", "The ground state leaves out spin–orbit coupling, which is strong on Ru, and can change or remove the moments, and with them the order and any gap."]}, "run_times": {"this_property": ["HSE06 single point with band energies (10 atoms, 5×5×5 k-mesh, bands at 13 k-points, spin-polarised): 51 s on 16 vCPUs (AMD EPYC)."]}}